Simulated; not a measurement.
{"material": "BePd on InAlAs₂(001)", "family": "metallic compounds on III–V and II–VI semiconductors", "design": {"semiconductor": "InAlAs2", "face": "(001)", "contact": "BePd"}, "name": "BePd on InAlAs₂(001)", "semiconductor": "InAlAs2", "semiconductor_face": "(001)", "contact": "BePd", "contact_structure": "relaxed from COD 9008808", "contact_space_group": "Pm-3m", "spin": "none, so any magnetic order is left out", "terminating_element": null, "segregated_element": null, "method": "Periodic cells of alternating semiconductor and contact, each with two interfaces and its own orientation of the contact, which takes the strain. The learned potential PET-MAD chose each cell's endings and arrangement. Our DFT code then relaxed all but the semiconductor's middle in r²SCAN (PAW, 480 eV). A barrier joins r²SCAN's Fermi level to the bulk's HSE06 band edges through the electrostatic potential in that middle, with spin–orbit coupling in the valence edge. It and the interface energy are means of the cell's two interfaces. The interface energy is against the bulk semiconductor and the strained contact, whose strain energy is the learned potential's, at the chemical potentials given, which are in the middle of any range that is left free, and against the pure element for any added atoms. That with no reservoir has each cell at the potentials that favour it least, of those that the two crystals allow with the difference between the two mixed elements held as given. A relaxation has settled once its forces are under 0.12 eV/Å and the next step promises under 0.03 eV, or once they are under 0.35 eV/Å and two steps have gained under 0.03 eV.", "check_against_measurements": {"summary": "This method failed its comparison with measurements on such contacts. Against 47 published barriers of cleanly laid contacts on III–V crystals, nearly all pure metals and two on an antimony-covered face, it was 0.30 eV off (root mean square), and 0.19 eV too low on average. The difference between two contacts on one crystal was 0.22 eV off, which is worse than the 0.17 eV of predicting none, though the difference between two semiconductors under one metal did beat that. These compounds, the ordered alloys and interface energies are unchecked. So these values are this method's, and aren't known to be a real contact's.", "properties": {}}, "notes": ["with one cell, the barrier is that of the arrangement found, and another search could give a different one", "arsenic's chemical potential is against its layers as r²SCAN relaxed them, which lie much further apart than in grey arsenic", "every interface is clean and at 0 K; the search lets the outer 3 to 4 Å of each crystal mix, which for a reactive metal can take up most or all of the contact, as that may be only 11 Å thick", "the search is short and can miss the lowest arrangement, and the barriers have no image lowering or band bending", "the k-mesh is shifted to leave out the zone's centre, so states at a band's very edge aren't sampled; a negative barrier means that the Fermi level lies in the band, and its size is rough", "VASP supplied the band edges' small steps from the k-mesh to the true extrema, and the spin–orbit shift", "the two mixed elements' chemical potentials differ as the energies of formation of InAs and AlAs do, or as nearly as the contact allows", "InAlAs₂ is an ordered crystal, which stands for the alloy with equal parts"], "caution": "Some of these results are doubtful; see the notes after them.", "electron_barrier_eV": 0.76, "hole_barrier_eV": 0.6, "hse06_band_gap_eV": 1.36, "interface_energy_J_per_m2": 0.59, "interface_energy_with_no_reservoir_J_per_m2": 1.37, "values_are": "means over the cells", "cells_without_a_result": 0, "barrier_standard_error_eV": 0.18, "barrier_standard_error_is": "from the difference between a cell's two interfaces", "chemical_potentials_against_the_elements_eV": {"In": -0.37, "Al": -0.85, "As": -0.37, "Be": -0.58, "Pd": -0.58}, "cells": [{"contact_face": "(100)", "contact_strains_percent": [-1.5, -1.5], "area_angstrom2": 69.1, "formula": "Al16As33Be36In21Pd45", "electron_barrier_eV": 0.76, "hole_barrier_eV": 0.6, "interface_energy_J_per_m2": 0.59, "rough_electron_barriers_at_the_semiconductors_upper_and_lower_faces_from_the_field_in_its_middle_eV": [0.58, 0.93], "k_mesh": [4, 4, 1], "largest_force_eV_per_angstrom": 0.04, "relaxation_settled": true, "thickest_mixed_layer_angstrom": 0.0, "contact_atoms": 81, "contact_atoms_over_3.6_angstrom_from_the_semiconductors": 55, "structure_from_the_learned_potential": {"lattice_angstrom": [[8.311, 0.0, 0.0], [0.0, 8.311, 0.0], [-3.428, -0.1, 39.629]], "species": ["Pd", "Pd", "Pd", "Pd", "Pd", "Pd", "Pd", "Pd", "Pd", "Be", "Be", "Be", "Be", "Be", "Be", "Be", "Be", "Be", "Pd", "Pd", "Pd", "Pd", "Pd", "Pd", "Pd", "Pd", "Pd", "As", "In", "In", "In", "In", "As", "As", "As", "As", "Al", "Al", "Al", "Al", "As", "As", "As", "As", "In", "In", "In", "In", "As", "As", "As", "As", "Al", "Al", "Al", "Al", "As", "As", "As", "As", "In", "In", "In", "In", "As", "As", "As", "As", "Al", "Al", "Al", "Al", "As", "As", "As", "As", "In", "In", "In", "In", "As", "As", "As", "As", "Al", "Al", "Al", "Al", "As", "As", "As", "As", "In", "In", "In", "In", "In", "Pd", "Pd", "Pd", "Pd", "Pd", "Pd", "Pd", "Pd", "Pd", "Be", "Be", "Be", "Be", "Be", "Be", "Be", "Be", "Be", "Pd", "Pd", "Pd", "Pd", "Pd", "Pd", "Pd", "Pd", "Pd", "Be", "Be", "Be", "Be", "Be", "Be", "Be", "Be", "Be", "Pd", "Pd", "Pd", "Pd", "Pd", "Pd", "Pd", "Pd", "Pd", "Be", "Be", "Be", "Be", "Be", "Be", "Be", "Be", "Be"], "cartesian_positions_angstrom": [[2.05, 2.77, -15.368], [2.05, 5.563, -15.367], [4.815, 5.557, -15.362], [4.815, 2.778, -15.362], [7.572, 2.772, -15.346], [7.572, 5.562, -15.344], [4.824, 8.323, -15.332], [7.58, 8.323, -15.304], [2.047, 8.322, -15.287], [0.645, 4.168, -13.943], [3.464, 4.167, -13.878], [3.504, 1.334, -13.82], [3.505, 7.0, -13.819], [6.167, 4.168, -13.817], [0.629, 1.365, -13.806], [0.628, 6.97, -13.806], [6.153, 1.351, -13.797], [6.152, 6.984, -13.796], [2.051, 2.781, -12.583], [2.053, 5.552, -12.583], [7.576, 2.794, -12.496], [7.576, 5.54, -12.496], [4.812, 2.776, -12.488], [4.814, 5.556, -12.486], [2.056, 8.323, -12.425], [7.555, 8.323, -12.37], [4.834, 8.322, -12.325], [0.751, 4.168, -10.987], [6.263, 6.663, -10.344], [6.265, 1.665, -10.343], [2.08, 1.573, -10.148], [2.076, 6.761, -10.149], [4.205, 2.05, -8.657], [4.203, 6.271, -8.66], [8.266, 6.328, -8.576], [8.267, 2.0, -8.576], [-0.02, 0.008, -7.15], [-0.005, 4.163, -7.317], [4.177, 8.315, -7.252], [4.169, 4.162, -7.312], [6.209, 0.0, -5.858], [6.236, 4.156, -5.93], [2.1, 0.0, -5.892], [2.083, 4.156, -5.949], [6.233, 6.233, -4.298], [6.233, 2.078, -4.298], [2.078, 6.233, -4.298], [2.078, 2.078, -4.298], [0.0, 6.233, -2.695], [0.0, 2.078, -2.695], [4.156, 6.233, -2.695], [4.156, 2.078, -2.695], [0.0, 0.0, -1.348], [0.0, 4.156, -1.348], [4.156, 8.311, -1.348], [4.156, 4.156, -1.348], [6.233, 0.0, 0.0], [6.233, 4.156, 0.0], [2.078, 0.0, 0.0], [2.078, 4.156, 0.0], [6.233, 6.233, 1.603], [6.233, 2.078, 1.603], [2.078, 6.233, 1.603], [2.078, 2.078, 1.603], [0.0, 6.233, 3.206], [0.0, 2.078, 3.206], [4.156, 6.233, 3.206], [4.156, 2.078, 3.206], [0.0, 0.0, 4.554], [0.0, 4.156, 4.554], [4.156, 8.311, 4.554], [4.156, 4.156, 4.554], [6.236, -0.006, 5.908], [6.239, 4.148, 5.904], [2.075, -0.006, 5.908], [2.071, 4.148, 5.904], [6.243, 6.224, 7.505], [2.061, 6.224, 7.504], [2.061, 2.074, 7.508], [6.243, 2.074, 7.508], [4.153, 2.073, 9.1], [4.153, 6.205, 9.095], [-0.003, 6.231, 9.141], [-0.002, 2.062, 9.147], [4.153, 8.292, 10.406], [4.154, 4.14, 10.45], [-0.001, 4.15, 10.48], [8.307, 8.299, 10.511], [2.118, 8.284, 11.808], [6.185, 8.283, 11.81], [6.215, 4.14, 11.89], [2.093, 4.143, 11.893], [2.568, 1.93, 13.514], [5.733, 1.928, 13.517], [5.75, 6.334, 13.543], [2.554, 6.341, 13.544], [8.307, 4.079, 13.906], [4.159, 8.224, 15.526], [1.395, 8.229, 15.627], [6.922, 8.23, 15.632], [4.155, 5.476, 15.65], [4.154, 2.664, 15.659], [6.933, 5.475, 15.804], [1.376, 2.672, 15.804], [1.378, 5.473, 15.803], [6.932, 2.671, 15.806], [2.796, 6.91, 17.005], [5.515, 6.91, 17.006], [2.793, 1.236, 17.01], [5.518, 1.235, 17.012], [0.0, 6.924, 17.044], [-0.001, 1.225, 17.053], [5.507, 4.075, 17.054], [2.803, 4.074, 17.055], [-0.002, 4.075, 17.172], [4.156, 2.676, 18.526], [4.156, 8.226, 18.534], [4.156, 5.466, 18.527], [1.391, 8.226, 18.564], [6.922, 8.226, 18.574], [1.389, 2.676, 18.589], [6.921, 5.466, 18.593], [6.921, 2.676, 18.593], [1.39, 5.466, 18.589], [-0.004, 6.85, 19.988], [-0.003, 4.072, 19.976], [-0.004, 1.291, 19.988], [5.53, 6.85, 19.988], [5.53, 4.072, 19.964], [5.53, 1.291, 19.987], [2.786, 6.848, 19.985], [2.784, 4.072, 19.964], [2.785, 1.294, 19.984], [6.923, 5.455, 21.428], [6.923, 2.683, 21.427], [6.924, 8.225, 21.458], [4.157, 5.454, 21.413], [4.157, 2.685, 21.41], [4.158, 8.225, 21.436], [1.387, 5.454, 21.419], [1.387, 2.684, 21.419], [1.388, 8.225, 21.426], [0.004, 6.849, 22.863], [0.002, 4.069, 22.863], [0.004, 1.289, 22.862], [5.535, 6.846, 22.883], [5.534, 4.068, 22.879], [5.534, 1.292, 22.882], [2.775, 6.843, 22.855], [2.774, 4.069, 22.863], [2.775, 1.295, 22.854]]}, "structure_relaxed_in_r2scan": {"lattice_angstrom": [[8.311, 0.0, 0.0], [0.0, 8.311, 0.0], [-3.428, -0.091, 39.614]], "species": ["Pd", "Pd", "Pd", "Pd", "Pd", "Pd", "Pd", "Pd", "Pd", "Be", "Be", "Be", "Be", "Be", "Be", "Be", "Be", "Be", "Pd", "Pd", "Pd", "Pd", "Pd", "Pd", "Pd", "Pd", "Pd", "As", "In", "In", "In", "In", "As", "As", "As", "As", "Al", "Al", "Al", "Al", "As", "As", "As", "As", "In", "In", "In", "In", "As", "As", "As", "As", "Al", "Al", "Al", "Al", "As", "As", "As", "As", "In", "In", "In", "In", "As", "As", "As", "As", "Al", "Al", "Al", "Al", "As", "As", "As", "As", "In", "In", "In", "In", "As", "As", "As", "As", "Al", "Al", "Al", "Al", "As", "As", "As", "As", "In", "In", "In", "In", "In", "Pd", "Pd", "Pd", "Pd", "Pd", "Pd", "Pd", "Pd", "Pd", "Be", "Be", "Be", "Be", "Be", "Be", "Be", "Be", "Be", "Pd", "Pd", "Pd", "Pd", "Pd", "Pd", "Pd", "Pd", "Pd", "Be", "Be", "Be", "Be", "Be", "Be", "Be", "Be", "Be", "Pd", "Pd", "Pd", "Pd", "Pd", "Pd", "Pd", "Pd", "Pd", "Be", "Be", "Be", "Be", "Be", "Be", "Be", "Be", "Be"], "cartesian_positions_angstrom": [[2.045, 2.768, -15.368], [2.045, 5.558, -15.367], [4.808, 5.549, -15.372], [4.808, 2.777, -15.373], [7.571, 2.77, -15.368], [7.571, 5.556, -15.366], [4.817, 8.319, -15.315], [7.576, 8.318, -15.292], [2.037, 8.319, -15.273], [0.626, 4.163, -13.919], [3.466, 4.164, -13.865], [3.516, 1.315, -13.786], [3.517, 7.01, -13.785], [6.157, 4.164, -13.821], [0.623, 1.369, -13.806], [0.622, 6.957, -13.806], [6.12, 1.35, -13.784], [6.119, 6.976, -13.783], [2.048, 2.774, -12.604], [2.048, 5.55, -12.604], [7.553, 2.782, -12.532], [7.552, 5.544, -12.531], [4.804, 2.78, -12.5], [4.804, 5.547, -12.499], [2.04, 8.318, -12.434], [7.54, 8.318, -12.422], [4.835, 8.319, -12.296], [0.716, 4.162, -11.009], [6.252, 6.624, -10.368], [6.254, 1.698, -10.369], [2.134, 1.607, -10.175], [2.134, 6.714, -10.175], [4.233, 2.051, -8.627], [4.231, 6.266, -8.627], [8.279, 6.318, -8.604], [8.281, 2.0, -8.605], [-0.017, 0.003, -7.174], [-0.009, 4.158, -7.32], [4.188, 8.313, -7.233], [4.17, 4.158, -7.294], [6.226, 0.001, -5.85], [6.242, 4.157, -5.918], [2.098, 0.001, -5.887], [2.075, 4.157, -5.938], [6.233, 6.233, -4.298], [6.233, 2.078, -4.298], [2.078, 6.233, -4.298], [2.078, 2.078, -4.298], [0.0, 6.233, -2.695], [0.0, 2.078, -2.695], [4.156, 6.233, -2.695], [4.156, 2.078, -2.695], [0.0, 0.0, -1.348], [0.0, 4.156, -1.348], [4.156, 8.311, -1.348], [4.156, 4.156, -1.348], [6.233, 0.0, 0.0], [6.233, 4.156, 0.0], [2.078, 0.0, 0.0], [2.078, 4.156, 0.0], [6.233, 6.233, 1.603], [6.233, 2.078, 1.603], [2.078, 6.233, 1.603], [2.078, 2.078, 1.603], [0.0, 6.233, 3.206], [0.0, 2.078, 3.206], [4.156, 6.233, 3.206], [4.156, 2.078, 3.206], [0.0, 0.0, 4.554], [0.0, 4.156, 4.554], [4.156, 8.311, 4.554], [4.156, 4.156, 4.554], [6.235, -0.004, 5.913], [6.239, 4.149, 5.909], [2.077, -0.004, 5.915], [2.073, 4.149, 5.911], [6.246, 6.224, 7.508], [2.068, 6.224, 7.512], [2.067, 2.074, 7.516], [6.247, 2.074, 7.513], [4.159, 2.07, 9.104], [4.16, 6.206, 9.099], [-0.0, 6.237, 9.137], [-0.001, 2.058, 9.145], [4.158, 8.29, 10.429], [4.156, 4.138, 10.456], [0.007, 4.151, 10.476], [8.312, 8.299, 10.522], [2.118, 8.284, 11.817], [6.197, 8.284, 11.828], [6.225, 4.145, 11.904], [2.098, 4.146, 11.898], [2.531, 1.916, 13.558], [5.774, 1.923, 13.559], [5.785, 6.34, 13.581], [2.521, 6.348, 13.581], [8.314, 4.076, 13.939], [4.159, 8.225, 15.519], [1.399, 8.233, 15.612], [6.918, 8.232, 15.619], [4.155, 5.486, 15.679], [4.155, 2.662, 15.683], [6.939, 5.483, 15.838], [1.369, 2.674, 15.832], [1.37, 5.478, 15.827], [6.938, 2.668, 15.843], [2.796, 6.925, 16.989], [5.515, 6.925, 16.995], [2.796, 1.222, 16.989], [5.513, 1.222, 16.995], [0.004, 6.944, 17.022], [0.004, 1.206, 17.031], [5.5, 4.076, 17.036], [2.805, 4.076, 17.038], [-0.002, 4.077, 17.184], [4.157, 2.682, 18.529], [4.156, 8.229, 18.515], [4.157, 5.465, 18.529], [1.389, 8.229, 18.556], [6.926, 8.229, 18.572], [1.389, 2.677, 18.585], [6.918, 5.469, 18.601], [6.918, 2.678, 18.601], [1.39, 5.47, 18.584], [-0.006, 6.85, 19.968], [-0.003, 4.073, 19.957], [-0.006, 1.295, 19.969], [5.53, 6.87, 19.97], [5.546, 4.074, 19.952], [5.53, 1.275, 19.969], [2.787, 6.861, 19.961], [2.764, 4.074, 19.936], [2.786, 1.284, 19.96], [6.921, 5.46, 21.422], [6.92, 2.685, 21.421], [6.922, 8.228, 21.472], [4.158, 5.455, 21.387], [4.158, 2.689, 21.385], [4.153, 8.228, 21.442], [1.387, 5.458, 21.397], [1.386, 2.686, 21.396], [1.381, 8.228, 21.423], [0.007, 6.856, 22.883], [-0.009, 4.072, 22.862], [0.007, 1.288, 22.881], [5.536, 6.848, 22.892], [5.542, 4.073, 22.896], [5.536, 1.296, 22.892], [2.758, 6.851, 22.866], [2.768, 4.072, 22.864], [2.758, 1.294, 22.865]]}}], "notes_on_the_results": {"notes": ["the search could add or remove atoms at the chemical potentials given, as if from a reservoir, and the interface energy includes what that gained; had the two crystals been their only source, with pure elements left over or the alloy's proportions shifted, the same cells would give 1.37 J/m², or less if those elements reacted in turn", "along (001) this ordered alloy is a stack of pure planes, and the search tried only three of each face's four endings, so which parent compound's layer meets the contact, and a surplus of up to a plane, may come from that limit or from only a slight preference"]}, "run_times": ["structure search with the learned potential PET-MAD, 6 runs (134 to 159 atoms): 451 to 1,312 s each on 16 vCPUs (AMD EPYC, Intel Xeon).", "r²SCAN relaxation in our DFT code (151 atoms): 203 s on 16 vCPUs (AMD EPYC).", "r²SCAN single point in our DFT code (151 atoms): 851 s on 16 vCPUs (AMD EPYC)."]}